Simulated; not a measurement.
{"formula": "Au8Zn2Sn", "space_group": "C2/m", "property": "Mössbauer parameters", "of": {"nucleus": "119Sn"}, "method": {"name": "r²SCAN", "program": "dft", "known_error": "In our tests its isomer shifts missed 27 measured ones by 0.12 mm/s on average, and its splittings were typically a quarter off, and too large for tin(II)."}, "notes": ["The parameters are for atoms at rest. Velocities are for the γ ray of 23.87 keV. The splitting has the sign of eQVzz, for the excited level's tabulated quadrupole moment Q of −132 mb (Stone, IAEA, INDC(NDS)-0833, 2021).", "The isomer shift is against CaSnO₃ or SnO₂, from the density at the nucleus by a straight line that is fitted to the measured shifts of 27 sites. How well it ranks similar crystals hasn't been tested.", "Spin–orbit coupling is left out, which can move the gradients at and beside Au and Sn. In our tests it moved some heavy elements' by next to nothing, and Bi's in Bi₂Se₃ by over half."], "values": {"sites": {"Sn": {"isomer_shift_mm_per_s": 2.27, "quadrupole_splitting_mm_per_s": 0.95, "Vzz_1e21_V_per_m2": -10.8, "asymmetry": 0.62, "Vzz_axis": "at 20° to its shortest bond (to Au)"}}}, "structure": {"cell": {"a": 15.04, "b": 3.985, "c": 6.727, "beta": 106.22}, "sites": [["Au", "4i", 0.1035, 0, 0.4705], ["Au", "4i", 0.1759, 0, 0.9331], ["Au", "4i", 0.3326, 0, 0.7523], ["Au", "4i", 0.4637, 0, 0.2769], ["Zn", "4i", 0.2895, 0, 0.33], ["Sn", "2a", 0, 0, 0]], "relaxed_in": "r²SCAN", "starting_structure": "a calculated one from the Alexandria database"}, "ground_state": {"method": "r²SCAN", "program": "dft", "energy_above_hull_meV_per_atom": 32, "magnetic_order": "none"}, "notes_on_the_results": {"notes": ["By Löwdin's projections, Sn's valence shell holds 1.71 s and 2.93 p electrons, of which the p orbital along the axis of Vzz holds 1.05 electrons, and the two across it 0.94 each on average. These counts move charge from anions to cations, so they compare only between sites with like neighbours, and to about 0.03 electron. In our tests an imbalance of under 0.2 electron followed the gradient poorly. In a few test crystals an s electron was worth about +3.6 mm/s of shift, and a p electron −0.4."]}, "run_times": {"this_property": ["r²SCAN single point with electric field gradients, 2 runs (11 atoms): 15 s (450 k-points) and 35 s (1,024 k-points) on 16 vCPUs (Intel Xeon).", "r²SCAN single point (11 atoms, 450 k-points): 21 s on 16 vCPUs (Intel Xeon).", "Together these used 19 vCPU-minutes."]}}